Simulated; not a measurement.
{"formula": "C16H13BrN4O4S", "space_group": "P-1", "property": "refractive index and optical absorption", "method": {"name": "r²SCAN+rVV10 by independent particles, moved to HSE06's gap, without excitons, local fields, phonons or spin–orbit coupling", "program": "dft", "known_error": "In our tests on three crystals of molecules or rare-gas atoms the refractive index was 6 to 9% too high, partly because their relaxed cells are denser than the measured ones."}, "notes": ["Local fields, which are strong in a molecule or a molecular ion, would lower the index most along its bonds, and can halve the birefringence, though they hardly changed a carbonate's.", "The onsets rest on HSE06's gap, which is too narrow in such crystals, and leave out excitons, which lower a real edge and so take back much of that error, or reverse it. In our two tests, that gap lay 0.3 and 0.4 eV above the measured edge of absorption.", "Coordinates of k are in the reciprocal axes of the conventional cell."], "caution": "The crystal's structure or ground state is in some doubt; see the notes after the results.", "structure": {"cell": {"a": 7.945, "b": 8.944, "c": 12.615, "alpha": 87, "beta": 71.46, "gamma": 74.21}, "sites": [["C", "2i", 0.0793, 0.4817, 0.2573], ["C", "2i", 0.1102, 0.4569, 0.1439], ["C", "2i", 0.1146, 0.6073, 0.296], ["C", "2i", 0.1745, 0.563, 0.0689], ["C", "2i", 0.1792, 0.7159, 0.2211], ["C", "2i", 0.2077, 0.6938, 0.1056], ["C", "2i", 0.2201, 0.8456, 0.264], ["C", "2i", 0.2349, 0.9741, 0.5061], ["C", "2i", 0.2612, 0.0763, 0.6734], ["C", "2i", 0.2796, 0.0904, 0.5595], ["C", "2i", 0.3013, 0.1831, 0.7302], ["C", "2i", 0.2941, 0.961, 0.1847], ["C", "2i", 0.342, 0.2134, 0.5016], ["C", "2i", 0.3644, 0.3027, 0.6704], ["C", "2i", 0.3559, 0.7541, 0.9084], ["C", "2i", 0.3854, 0.3195, 0.5569], ["H", "2i", 0.0846, 0.3566, 0.1138], ["H", "2i", 0.0935, 0.6248, 0.3839], ["H", "2i", 0.2004, 0.5427, 0.9807], ["H", "2i", 0.1933, 0.8801, 0.5574], ["H", "2i", 0.2109, 0.9825, 0.7184], ["H", "2i", 0.2543, 0.0743, 0.2273], ["H", "2i", 0.282, 0.1754, 0.8189], ["H", "2i", 0.2542, 0.7421, 0.8706], ["H", "2i", 0.3576, 0.2238, 0.4133], ["H", "2i", 0.4181, 0.8443, 0.8662], ["H", "2i", 0.4348, 0.4136, 0.5128], ["H", "2i", 0.4441, 0.9216, 0.1486], ["H", "2i", 0.4621, 0.6444, 0.8991], ["O", "2i", 0.0094, 0.039, 0.1154], ["O", "2i", 0.3038, 0.0683, 0.9846], ["O", "2i", 0.3969, 0.393, 0.8284], ["O", "2i", 0.4667, 0.5195, 0.6767], ["N", "2i", 0.1973, 0.8545, 0.3703], ["N", "2i", 0.245, 0.9775, 0.4022], ["N", "2i", 0.2731, 0.7985, 0.0274], ["N", "2i", 0.4122, 0.4128, 0.7288], ["S", "2i", 0.207, 0.983, 0.0712], ["Br", "2i", 0.0138, 0.6601, 0.6379]], "relaxed_in": "r²SCAN+rVV10", "starting_structure": "a measured one from the Crystallography Open Database"}, "values": {"refractive_index_at_long_wavelengths": 1.98, "electronic_permittivity": 3.9, "refractive_index_at_589_nm": 2.29, "refractive_index_at_589_nm_by_polarisation": {"at 38° from a": 1.63, "at 45° from b": 2.05, "at 35° from c": 2.98}, "birefringence_at_long_wavelengths": 0.766, "birefringence_at_589_nm": 1.346, "abbe_number": null, "onset_of_direct_absorption_at_1_per_μm_eV": 2.44, "onset_above_band_gap_eV": 0.05, "onset_of_direct_absorption_at_10_per_μm_eV": 2.46, "direct_absorption_at_589_nm_per_μm": 0, "efficiency_of_an_ideal_solar_cell_0.5_μm_thick_by_direct_absorption_percent": 13.0}, "ground_state": {"method": "r²SCAN+rVV10", "program": "dft", "energy_above_hull_meV_per_atom": 392, "magnetic_order": "none"}, "notes_on_the_results": {"notes": ["Every transition is moved up by 0.72 eV, which makes the least direct gap 2.44 eV, as in HSE06. The band gap in HSE06 is 2.39 eV, and without phonons nothing is absorbed between the two.", "The transition across r²SCAN+rVV10's least direct gap, at a point near k = (0.36, 0.11, −0.19), is weak: its Kane energy 2|p|²/m is 0.25 eV, as a mean over polarisations. The first transition at that point whose mean Kane energy is 1 eV or more lies 0.88 eV higher. But absorption is strong just above that gap, so the transition across the least direct gap doesn't describe the edge.", "The polarisations' onsets lie close together: their spread, from where one reaches 1 per μm to where all do, is 0.06 eV.", "Up to 9 eV, the mean ε₂, smoothed by 0.1 eV, has 6 peaks, of which the lowest in energy and the most prominent are 5.2 at 2.6 eV, 5.8 at 3.2 eV, 3.4 at 5.1 eV and 2.7 at 5.8 eV.", "The mean index rises by 0.7335 from 656 to 486 nm, for an Abbe number of 1.8, which doesn't count, since the crystal absorbs at or near those wavelengths.", "Sunlight (AM1.5G) offers 7.6 mA/cm² above the band gap of 2.39 eV, of which a film 500 nm thick on a mirror, with no reflection at its front, absorbs 6.8 by direct transitions. With only the radiative loss of a perfect absorber with that gap, a film's efficiency would be 13.0%.", "The remaining notes are on the crystal's structure and ground state.", "Its volume ends 6% smaller than in the measured structure from which it began. The calculation leaves out thermal and zero-point expansion.", "In our tests on crystals of molecules, so narrow a gap in r²SCAN+rVV10 was typically 25 to 40% narrower than HSE06's, which may itself be too narrow."]}, "run_times": {"this_property": ["HSE06 single point with band energies (78 atoms, 12 k-points, bands at 8 k-points): 39 s on 32 vCPUs (AMD EPYC).", "r²SCAN+rVV10 single point with independent-particle optics (78 atoms, 24 k-points, 328 bands, k·p interpolation between the k-points): 44 s on 16 vCPUs (AMD EPYC).", "r²SCAN+rVV10 single point with independent-particle optics (78 atoms, 24 k-points, 1 k-point for the optics, 102 empty bands): 43 s on 16 vCPUs (AMD EPYC).", "Together these used 44 vCPU-minutes."]}}